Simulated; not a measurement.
{"fragment": "CpH", "formula": "C5H6", "abbreviations": {"CpH": "cyclopentadiene, C5H6"}, "face": "D0₂₃-ZrAl₃(110)", "about": "Part of a network of reactions for the thermal atomic layer deposition of ZrAl3 on itself. The slab was cut from the crystal at rev-vdW-DF2's lattice (a = 4.007, c = 17.296 Å), and is 8.6 Å thick, with its lowest 57% of atoms held and Al outermost. In rev-vdW-DF2 it had the lowest surface energy of 26 endings of 5 low-index faces that aren't polar, each in its smallest cell, at chemical potentials midway between those of the film's equilibria with its two neighbouring solids. In rev-vdW-DF2's tests of this slab with Cl, CO and an adatom, a finer k-mesh than the energies' moved an energy of adsorption by up to 0.03 eV (1.9%), a wider cell (where the site was the same) by 0.01 eV (0.7%), and more held layers by 0.05 eV (3.6%), where the percentages are of those energies' mean size. The film is taken to be this form of the crystal, though it may grow in another, or be amorphous.", "method": "Plane-wave PAW DFT. rev-vdW-DF2 made the structures and vibrations, from starts that learned potentials proposed, and r²SCAN+rVV10, optB88-vdW and RPBE are single points on those structures. optB88-vdW is close kin to rev-vdW-DF2, so their agreement shows little, and RPBE has no dispersion, so it binds large fragments too weakly. A star marks what is adsorbed. Each fragment is alone in its cell on a clean face, where a film that grows is crowded and rough. Energies are electronic, with no zero-point energy unless they say so. The slab is Al66Zr18, with its lowest 48 atoms held, in a cell of 1.47 nm² by 25 Å, with a dipole correction. Its k-mesh is 2×2 shifted for structures and 3×3 shifted for energies, which are extrapolated from a Gaussian smearing of 0.2 eV. Each energy had a search for lower electronic states. rev-vdW-DF2's also tested for a magnet, and the other methods have spin only where it found one. Free molecules and solids were relaxed in rev-vdW-DF2 too, in cells and meshes of their own, and each method has one cutoff for them and the slab. Atoms count as bonded within 1.22 times the sum of their covalent radii plus 0.1 Å, and hollows of different stacking aren't told apart. Wavenumbers are with the slab held still, so by the reduced mass the stretch of a bond to one of its atoms is too low, by up to about half where that atom is much the lighter.", "search": "The learned potential PET-MAD relaxed 112 starts, which were made by docking it at random sites. It then tried 96 changes to the lowest. Another learned potential relaxed 144 more starts. DFT relaxed 3 of the proposed structures.", "known_errors": ["Against 9 binding energies of H, O and small molecules on Ru, Rh and Ir, derived from measurements, the mean absolute error was 0.33 eV (29% of the mean size) in rev-vdW-DF2, 0.49 (43%) in r²SCAN+rVV10, 0.33 (29%) in optB88-vdW and 0.29 (25%) in RPBE. In rev-vdW-DF2, all of them were too strong. RPBE's error is mostly that of NH₃ and two alkanes, which it binds too weakly or not at all. In rev-vdW-DF2, 7 differences between them of over 0.2 eV (0.61 on average) were 25% off, and 100% had the right sign. So rev-vdW-DF2 missed our pass mark (0.2 eV and 25%, with differences under 50% off and 85% right in sign). Trends between faces are barely tested. No measured case had a halogen, a precursor or a large ligand, or was on Mo or a compound.", "A random 75 early fragments were searched again, about three times as hard and from another seed. In rev-vdW-DF2 that found a state over 0.1 eV lower (3% of a mean formation energy) in 6 of them, by at most 0.8 eV. The larger ones among them had had about 50 to 65 starts on PET-MAD, where later ones have 112."], "adsorption_energy_eV": {"reaction": "CpH(g) → CpH*", "rev-vdW-DF2": -1.19, "r²SCAN+rVV10": -1.22, "optB88-vdW": -1.25, "RPBE": -0.38, "range": "0.87 eV, 86% of their mean size (0.06 eV without RPBE)", "signs": "agree"}, "formation_energy_eV": {"reaction": "5 CH4(g) → CpH* + 7 H2(g)", "rev-vdW-DF2": 4.81, "r²SCAN+rVV10": 5.54, "optB88-vdW": 4.73, "RPBE": 6.12, "range": "1.39 eV, 26% of their mean size (0.81 eV without RPBE)", "signs": "agree"}, "desorption": {"about": "Whole, by detailed balance with an ideal gas, assuming that every collision sticks with no barrier, on 15 sites a nm². It may react sooner. The adsorbate's atoms vibrate harmonically on a rigid slab, with imaginary modes and those under 50 cm⁻¹ raised to that, which understates the entropy of what is loosely bound.", "°C": [200, 300, 400], "rev-vdW-DF2_zero_point_change_on_adsorbing_eV": 0.03, "free_energy_of_adsorption_at_10_Pa_eV": {"rev-vdW-DF2": [0.13, 0.39, 0.66], "r²SCAN+rVV10": [0.1, 0.37, 0.63], "optB88-vdW": [0.07, 0.34, 0.6]}, "log10_rate_constant_per_s": {"rev-vdW-DF2": [5.3, 7.4, 8.8], "r²SCAN+rVV10": [5.1, 7.2, 8.6], "optB88-vdW": [4.8, 6.9, 8.4], "range": [0.5, 0.5, 0.4]}, "unbound_at_this_structure_or_too_weakly_bound_for_a_rate_in": ["RPBE"]}, "in_rev-vdW-DF2": {"bonded": "C to 1 Al (×2)", "bonds_to_the_slab_Å": {"C5–Al(s)": [2.1], "C10–Al(s)": [2.1]}, "own_bonds_Å": {"C1–C3": 1.37, "C3–C5": 1.47, "C5–C7": 1.53, "C1–C10": 1.47, "C7–C10": 1.53}, "bader_charge_e": -1.08, "bader_charges_e": {"C1": -0.07, "C3": -0.07, "C5": -0.51, "C7": 0.04, "C10": -0.51}, "work_function_eV": {"clean": 4.21, "with_it": 4.24}, "largest_move_of_a_slab_atom_Å": 0.23, "wavenumbers_cm-1": "55 76 122 178 253 313 439 565 695 726 765 861 873 881 886 955 968 997 1010 1081 1122 1175 1240 1255 1345 1420 1468 2844 2948 2979 2982 3091 3111", "poses_and_their_eV_above_it_on_the_structures_mesh": [["C to 1 Al (×2)", 0.0], ["C to 1 Al (×2)", 0.14], ["C to 1 Al (×2)", 0.29]], "structure_Å": "C1 0.00 0.00 2.61; H2 -0.18 1.07 2.74; C3 -0.96 -0.97 2.61; H4 -2.03 -0.80 2.74; C5 -0.37 -2.27 2.27; H6 -0.85 -3.17 2.67; C7 1.12 -2.07 2.59; H8 1.28 -2.23 3.68; H9 1.80 -2.75 2.05; C10 1.30 -0.59 2.27; H11 2.20 -0.10 2.67; Al(s) -0.61 -2.51 0.19; Al(s) 1.53 -0.34 0.19"}, "run_times": ["a search for a fragment's poses with the learned potential PET-MAD (95 atoms): 969 s on 16 vCPUs (Intel Xeon).", "relaxations with a learned potential, and not DFT (95 atoms): 31 s on one shared H100.", "rev-vdW-DF2 relaxation of a slab, 4 runs (84 to 95 atoms): 34 to 318 s each on 16 vCPUs (AMD EPYC, Intel Xeon).", "rev-vdW-DF2 single point on a slab, with a search for lower electronic states, 3 runs (84 to 95 atoms): 63 to 272 s each on 16 vCPUs (AMD EPYC, Intel Xeon).", "r²SCAN+rVV10 single point on a slab, with a search for lower electronic states, 2 runs (84 to 95 atoms): 99 to 206 s each on 16 vCPUs (AMD EPYC, Intel Xeon).", "optB88-vdW single point on a slab, with a search for lower electronic states, 2 runs (84 to 95 atoms): 56 to 88 s each on 16 vCPUs (AMD EPYC, Intel Xeon).", "RPBE single point on a slab, with a search for lower electronic states, 2 runs (84 to 95 atoms): 30 to 31 s each on 16 vCPUs (AMD EPYC).", "rev-vdW-DF2 force constants of an adsorbate by finite differences in the DFT code, 2 runs (95 atoms): 444 to 634 s each on 16 vCPUs (AMD EPYC)."]}